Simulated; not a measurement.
{"formula": "MoCu4", "space_group": "I4/mmm", "property": "optical response and colour of a metal", "method": {"name": "r²SCAN", "program": "dft", "known_error": "In our tests on 21 metals, its reflectance near 633 nm missed the measured one by 4 percentage points in the median, but by 19 to 28 in copper, TiN and AuAl₂, and in an earlier test by 38 in VN."}, "notes": ["The spectrum is that of independent particles, without local fields or spin–orbit coupling. The free electrons' damping isn't calculated, but taken as 0.1 eV. The transitions between bands are smeared by 0.1 eV, and their lifetimes, which would smooth peaks and dips, are left out.", "A reflectance is a flat surface's at normal incidence, and the colour is that of its mirror reflection in daylight. They and ε are means over polarisations. The film is free-standing and has that mean ε, and the sunlight is AM1.5G. The sphere is far smaller than the wavelength, and a value for a range is a mean over photon energy. The dip is the lowest clear local minimum from 390 to 750 nm, and its place is only rough.", "r²SCAN puts the filled d bands of Cu too high, so any transitions from them begin too low, in a true metal by some tenths of an eV.", "The lowest plasmon is taken as the first energy at which ε₁ rises through zero with an ε₂ under 2, or under 5 if that zero is sharp. The strongest peak of energy loss can lie far higher. Over 8 eV ε₁ often grazes zero, so the plasmon can be many eV wide, and another zero could have counted. Its energy hasn't been tested against measurement."], "structure": {"cell": {"a": 2.562, "c": 18.747}, "sites": [["Mo", "2a", 0, 0, 0], ["Cu", "4e", 0, 0, 0.2034], ["Cu", "4e", 0, 0, 0.3909]], "relaxed_in": "r²SCAN", "starting_structure": "a calculated one from the Alexandria database"}, "values": {"unscreened_plasma_energy_of_free_electrons_eV": 6.54, "least_unscreened_plasma_energy_over_polarisations_eV": 4.57, "polarisation_of_plasmon_and_onset": "across c", "lowest_plasmon_eV": 12.94, "interband_onset_eV": null, "reflectance_percent": {"450 nm": 56, "550 nm": 63, "633 nm": 68, "650 nm": 67}, "permittivity_at_633_nm": {"ε1": -12, "ε2": 23}, "dip_in_reflectance": {"wavelength_nm": 480, "reflectance_percent": 55}, "interband_ε2": {"0.5 eV": 54, "0.75 eV": 66, "1 eV": 55, "1.25 eV": 30, "1.5 eV": 23, "2 eV": 21, "3 eV": 16, "5 eV": 7.2}, "plasmonic_quality_−ε1/ε2_at_633_nm": 0.52, "colour_CIELAB": {"L*": 83, "a*": 3, "b*": 6, "C*": 7}, "sunlight_absorbed_by_an_opaque_piece_percent": 30, "daylight_through_a_10_nm_film_percent": 23, "width_of_hyperbolic_range_eV": 0.0, "absorption_of_a_small_sphere_in_water_um2_per_um3": {"400 to 700 nm": 14, "700 to 1350 nm": 3.6}, "mean_interband_ε2_from_800_to_2500_nm": 47}, "ground_state": {"method": "r²SCAN", "program": "dft", "energy_above_hull_meV_per_atom": 106, "magnetic_order": "none"}, "notes_on_the_results": {"notes": ["The free electrons' plasma energy is 6.54 eV (7.3 across c and 4.6 along c). The plasmon is given for light polarised across c, where the crystal conducts best. With the transitions between bands, the lowest plasmon lies at 12.94 eV, where that polarisation's ε₁ rises through zero and ε₂, with the free electrons' part, is 1.7.", "Up to 8 eV, the mean ε₂ of the transitions between bands has a local peak of 76 at 0.8 eV. For light polarised across c, the ε₂ of the transitions between bands is already over 1 at 0.3 eV, the lowest energy that is looked at, so no onset is given. A clear window, in which it stays under 1 just above the plasmon, is looked for only where the plasmon lies under 5 eV.", "At 633 nm, depending on the polarisation, it reflects 70% across c and 64% along c, a contrast of 6 points.", "The absorption of a small sphere of it in water has no strong, clear peak between 0.5 and 5 eV, but rises to 71 μm² per μm³ by 5 eV. The sphere's plasmon needs ε₁ near −3.5 and a small ε₂.", "From 0.58 eV to 0.72 eV, ε₁ is negative for one polarisation and positive for another. But to count as hyperbolic it has to be larger in size than ε₂ in both, and no such range is 0.05 eV wide. Within that stretch it comes nearest at 0.64 eV, where ε is −89 + 64i across c and 3.5 + 91i along c."]}, "run_times": {"this_property": ["r²SCAN single point with independent-particle optics (5 atoms, 1,152 k-points, 73 bands, k·p interpolation between the k-points): 1.8 min on 4 vCPUs (Intel Xeon)."]}}